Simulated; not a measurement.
{"formula": "K2Cd(CO3)2", "space_group": "R-3m", "property": "refractive index and optical absorption", "method": {"name": "r²SCAN by independent particles, moved to HSE06's gap, without excitons, local fields, phonons or spin–orbit coupling", "program": "dft", "known_error": "In our tests on 54 crystals with direct gaps over 1.2 eV, it missed the refractive index measured below the gap by 3% on average, while Abbe numbers were about a quarter too high, and absorption near the edge was often only half the measured."}, "notes": ["Local fields, which are strong in a molecule or a molecular ion, would lower the index most along its bonds, and can halve the birefringence, though they hardly changed a carbonate's.", "The remaining notes are on the crystal's structure and ground state.", "The gap in r²SCAN is typically 20 to 30% too narrow, by our tests."], "values": {"refractive_index_at_long_wavelengths": 1.62, "electronic_permittivity": 2.64, "refractive_index_at_589_nm": 1.64, "refractive_index_at_589_nm_by_polarisation": {"across c": 1.69, "along c": 1.53}, "birefringence_at_long_wavelengths": 0.148, "birefringence_at_589_nm": 0.158, "abbe_number": 59, "onset_of_direct_absorption_at_1_per_μm_eV": 6.04, "onset_above_band_gap_eV": 1.44, "onset_of_direct_absorption_at_10_per_μm_eV": 6.6, "direct_absorption_at_589_nm_per_μm": 0, "efficiency_of_an_ideal_solar_cell_0.5_μm_thick_by_direct_absorption_percent": 0.0}, "structure": {"cell": {"a": 5.312, "c": 17.951}, "sites": [["K", "6c", 0, 0, 0.2083], ["Cd", "3a", 0, 0, 0], ["C", "6c", 0, 0, 0.4114], ["O", "18h", 0.1401, 0.8599, 0.587]], "relaxed_in": "r²SCAN", "starting_structure": "a calculated one, made by putting other elements into a structure from the Materials Project or the Crystallography Open Database and relaxing it with the learned potential PET-OMat"}, "ground_state": {"method": "r²SCAN", "program": "dft", "energy_above_hull_meV_per_atom": 0, "magnetic_order": "none"}, "notes_on_the_results": {"notes": ["Every transition is moved up by 1.27 eV, which makes the least direct gap 4.60 eV, as in HSE06. That is also its band gap.", "The transition across r²SCAN's least direct gap, at Γ, is forbidden or nearly so: its Kane energy 2|p|²/m is under 0.01 eV. The first transition at that point whose mean Kane energy is 1 eV or more lies 1.69 eV higher.", "Direct absorption that is under 1 per μm, but can still matter in a thick piece, begins at the least direct gap of 4.60 eV.", "Some polarisation reaches 1 per μm at 5.96 eV, and at 6.64 eV all of them do, a spread of 0.68 eV. By axis, it is first reached at 5.96 eV across c and 6.64 eV along c.", "Up to 12 eV, the mean ε₂, smoothed by 0.1 eV, has a peak of 3.4 at 9.2 eV.", "The onsets share the error of HSE06's gap. In our tests on crystals other than halides to which it gave 4 to 6 eV, HSE06 missed 14 measured band gaps by 0.4 eV on average, nearly always too narrow, and 28 edges of absorption by as much, either way."]}, "run_times": {"this_property": ["HSE06 single point with band energies (11 atoms, 50 k-points, bands at 3 k-points): 14 s on 16 vCPUs (Intel Xeon).", "r²SCAN single point with independent-particle optics (11 atoms, 128 k-points, 74 bands, k·p interpolation between the k-points): 17 s on 4 vCPUs (AMD EPYC).", "r²SCAN single point with independent-particle optics (11 atoms, 128 k-points, 1 k-point for the optics, 18 empty bands): 6 s on 4 vCPUs (Intel Xeon).", "Together these used 5.3 vCPU-minutes."]}}